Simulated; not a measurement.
{"formula": "Sr2TiGeO6", "space_group": "Fm-3m", "property": "band gap under pressure", "method": {"name": "r²SCAN, from cells of slightly less and more volume with the shape and atoms relaxed, at 0 K", "program": "dft", "known_error": "In our tests of r²SCAN on nine mostly stiff crystals without moments, the gap's dE/d ln V was on average 1.0 eV from the measured one and its dE/dP 7 meV per GPa, though a soft crystal's error per GPa can be many times that."}, "notes": ["The remaining notes are on the crystal's structure and ground state.", "In a wide-gap oxide of Ti, V, Nb, Ta, Mo or W, the gap in r²SCAN is typically 0 to 15% below the measured edge of absorption, by our tests."], "structure": {"cell": {"a": 7.705}, "sites": [["Sr", "8c", 0.25, 0.25, 0.25], ["Ti", "4a", 0, 0, 0], ["Ge", "4b", 0.5, 0.5, 0.5], ["O", "24e", 0.2539, 0, 0]], "relaxed_in": "r²SCAN", "starting_structure": "a calculated one from the Alexandria database"}, "values": {"gap_slope_with_pressure_meV_per_GPa": 19.6, "gap_slope_with_log_volume_eV": -3.8, "least_direct_gap_slope_with_log_volume_eV": -3.8, "hydrostatic_bulk_modulus_GPa": 194}, "ground_state": {"method": "r²SCAN", "program": "dft", "energy_above_hull_meV_per_atom": 9, "band_gap_eV": 3.17, "magnetic_order": "none"}, "notes_on_the_results": {"notes": ["With 2% less and more volume (steps of 0.02 in ln V), and the shape and atoms relaxed, the pressure changes by +4.05 and −3.70 GPa, which is a bulk modulus of 194 GPa.", "The r²SCAN gap changes by +77 meV when squeezed and by −75 meV when stretched, so dE/d ln V is −3.80 eV and dE/dP is 19.6 meV per GPa.", "The gap stays direct, so the least direct gap has nearly the same slope."]}, "run_times": {"this_property": ["r²SCAN relaxation in a fixed cell, 3 runs (10 atoms, 7×7×7 k-mesh): from 8 s to 11 s (both of those: 2 steps) on 4 vCPUs (AMD EPYC), summing to 28 s.", "r²SCAN single point with band energies, 3 runs (10 atoms, 5×5×5 k-mesh, bands at 20 k-points): 6 to 8 s each on 4 vCPUs (AMD EPYC), summing to 22 s.", "Together these used 3.3 vCPU-minutes."]}}